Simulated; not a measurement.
{"formula": "Ba3MgAg", "space_group": "Cmcm", "property": "Bader charges", "method": {"name": "r²SCAN, with Bader's analysis of the density", "program": "our DFT code", "known_error": "In our tests on over 100 crystals, our DFT code's and VASP's mean charges of an element differed by 0.01 e in the median, and by about 0.3 e at most, in perchlorates, where our DFT code's match a calculation with all the electrons."}, "notes": ["Sites are numbered by element in the order of the structure's list, and are given only where an element's atoms differ by 0.05 e or more.", "A Bader charge is not an oxidation state: in a salt it's usually smaller, and in an alloy it also counts how the atoms share the space.", "Our own script averages the atoms' charges, and gives any maximum of the density on a bond between two like atoms of a non-metal or metalloid to those atoms.", "Electrons between the atoms, as in an electride, count as an atom's unless the density has a maximum there."], "structure": {"cell": {"a": 6.038, "b": 24.016, "c": 6}, "sites": [["Ba", "4c", 0, 0.075, 0.25], ["Ba", "4c", 0, 0.2496, 0.25], ["Ba", "4c", 0, 0.4215, 0.25], ["Mg", "4c", 0, 0.8405, 0.25], ["Ag", "4c", 0, 0.6615, 0.25]], "relaxed_in": "r²SCAN", "starting_structure": "a calculated one from the Alexandria database"}, "values": {"mean_charges_e": {"Ba": 0.81, "Mg": -1.0, "Ag": -1.44}, "charges_of_unlike_sites_e": {"Ba1": 0.77, "Ba2": 1.02, "Ba3": 0.66}, "mean_basin_volumes_Å3": {"Ba": 41.2, "Mg": 46.4, "Ag": 47.4}}, "ground_state": {"method": "r²SCAN", "program": "our DFT code", "energy_above_hull_meV_per_atom": 62, "magnetic_order": "none"}, "run_times": {"this_property": ["Our DFT code, r²SCAN single point with Bader charges (10 atoms, 196 k-points): 42 s on 4 vCPUs (AMD EPYC)."]}}